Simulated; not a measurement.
{"formula": "BaSr2Au", "space_group": "R-3m", "property": "relaxed structure and formation energy", "method": {"name": "r²SCAN", "program": "dft", "known_error": "On alloys and other crystals with few anions or none in our tests, it missed measured formation enthalpies by 0.05 eV per atom and volumes by 1.5% on average. Its competing phases and elements may have used any of our builds. Put on one zero, their energies agreed within 0.13 meV per atom in nine of ten, but about one magnetic run in fifty ended in another state."}, "notes": ["A learned potential took the relaxation's first steps, and DFT finished it. No distortion of lower symmetry was looked for, except any that an order of spins or orbitals brings, so the crystal may be unstable against one.", "The values with spin–orbit coupling rest on a further run, with no atom moved and the spins started along c. All the others leave it out.", "The hull is built from a list of measured and predicted phases of these elements, in the same method. Most of those were relaxed by a learned potential and then loosely by DFT, which in a few left the potential's cell as it was.", "In our tests the cohesive energies of 22 transition metals missed by 0.4 eV per atom on average, and a compound carries its elements' errors in proportion.", "The states at the Fermi level are averaged over about 0.1 eV.", "The formation energy is relative to bcc Ba, fcc Sr (ferromagnetic in r²SCAN, unlike the real metal; the moments lower that metal by about 8 meV per Sr atom) and fcc Au.", "r²SCAN can give a metal moments that are too large, or that the real one lacks, and can choose the wrong order."], "structure": {"cell": {"a": 4.522, "c": 33.134}, "sites": [["Ba", "3a", 0, 0, 0], ["Sr", "6c", 0, 0, 0.2185], ["Au", "3b", 0, 0, 0.5]], "relaxed_in": "r²SCAN", "before_relaxation": {"source": "a calculated one from the Alexandria database", "space_group": "R-3m", "cell": {"a": 4.515, "c": 32.704}, "sites": [["Ba", "3a", 0, 0, 0], ["Sr", "6c", 0, 0, 0.2201], ["Au", "3b", 0, 0, 0.5]]}}, "values": {"formation_energy_eV_per_atom": -0.409, "energy_above_hull_meV_per_atom": 42, "cohesive_energy_eV_per_atom": 2.67, "band_gap_eV": 0.0, "states_at_fermi_level_per_eV_per_atom": 0.41, "unenhanced_sommerfeld_coefficient_mJ_per_K2_per_mol_of_atoms": 0.98, "density_g_per_cm3": 4.33, "volume_Å3_per_atom": 48.9, "magnetic_order": "antiferromagnetic", "kind_of_order_is_decided_in_this_method": true, "net_moment_μB_per_formula_unit": 0.0, "formation_energy_with_spin_orbit_eV_per_atom": -0.406, "band_gap_with_spin_orbit_eV": 0.0, "states_at_fermi_level_with_spin_orbit_per_eV_per_atom": 0.46, "dimensions_of_bonding": 3, "is_polar": false, "nearest_neighbours_Å": {"Sr–Au": 3.13, "Ba–Ba": 4.52}, "neighbours": {"Ba": "6 Ba at 4.52 Å and 6 Sr at 4.61 Å [cuboctahedron]", "Sr": "3 Au at 3.13 Å, 9 Sr (3 at 4.32 and 6 at 4.52 Å) and 3 Ba at 4.61 Å", "Au": "6 Sr at 3.13 Å [octahedron]"}, "lowest_mixture_of_other_formulas": [{"formula": "Sr7Au3", "space_group": "Pnma", "share_of_atoms": 0.688, "formation_energy_eV_per_atom": -0.539, "structure_is_by_analogy": true}, {"formula": "Ba3Au", "space_group": "P6_322", "share_of_atoms": 0.174, "formation_energy_eV_per_atom": -0.436, "structure_is_from": "our own calculations"}, {"formula": "Ba13Sr2", "space_group": "P-1", "share_of_atoms": 0.138, "formation_energy_eV_per_atom": -0.022, "structure_is_from": "Alexandria"}], "energy_above_that_mixture_meV_per_atom": 42}, "notes_on_the_results": {"notes": ["Another structure of this formula, one from Alexandria in space group Cmcm, lies 9 meV per atom below the crystal. That structure has a formation energy of −0.418 eV per atom and 44.1 Å³ per atom, and is listed with 8 atoms in its primitive cell. On its own mesh of k-points, that structure's gap is zero in r²SCAN.", "The Sr₇Au₃ in the mixture lies 2 meV per atom below a measured form, which is in space group P6_3mc (COD 1510514)."]}, "run_times": {"relaxation_and_ground_state": ["The learned potential PET-MAD, first guess at the structure, which DFT may not use (4 atoms): 12 s on 4 vCPUs (AMD EPYC).", "r²SCAN single point, 4 runs: from 5 s (4 atoms, 200 k-points, light settings) to 32 s (8 atoms, 100 k-points, spin-polarised, light settings) on 4 vCPUs, summing to 64 s.", "r²SCAN single point, 2 runs (8 atoms, 100 k-points, spin-polarised, light settings): 13 to 38 s each on 16 vCPUs.", "r²SCAN relaxation, 4 runs (spin-polarised): from 10 s (4 atoms, 242 k-points, 5 steps) to 66 s (8 atoms, 242 k-points, 5 steps) on 16 vCPUs, summing to 2.5 min.", "r²SCAN single point with band energies (8 atoms, 242 k-points, bands at 83 k-points, spin-polarised): 48 s on 16 vCPUs (Intel Xeon).", "r²SCAN single point with density of states (8 atoms, 49 k-points, 392-point k-mesh for the density of states, spin-polarised): 27 s on 16 vCPUs (Intel Xeon).", "r²SCAN+SOC single point with density of states (8 atoms, 49 k-points, 392-point k-mesh for the density of states): 33 s on 16 vCPUs (AMD EPYC).", "Together these used 87 vCPU-minutes."]}}